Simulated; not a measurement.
{"formula": "W2C", "space_group": "P-31m", "property": "phonon-limited electrical resistivity", "method": {"name": "Harmonic phonons and their coupling to the electrons by linear response in PBEsol, with spin–orbit coupling, and then the Boltzmann equation, whose result our own script scales to the converged plasma energy", "program": "dft", "known_error": "In our tests on 16 heavy metals it gave 0.6 to 1.3 times the measured resistivities, and typically 0.85 times."}, "notes": ["The mesh of phonons stands for a supercell 11 Å wide. The electrons' smearing of 0.4 eV, with which the phonons were calculated, can hide a weak charge-density wave. For the sums over the Fermi surface, the phonons and their coupling were interpolated onto a much denser mesh.", "The resistivity that is given without an axis is the inverse of the conductivity's mean over directions, the mean free path is a mean too, and the plasma energy a root mean square.", "In our tests on 19 superconductors, which were without spin–orbit coupling, λ in PBEsol missed the value inferred from experiment by a factor of 1.4 on average.", "It's in PBEsol since the DFT code's linear response in r²SCAN doesn't take spin–orbit coupling."], "caution": "Some of these results are doubtful; see the notes after them.", "structure": {"cell": {"a": 5.226, "c": 4.744}, "sites": [["W", "6k", 0.3321, 0, 0.2476], ["C", "1a", 0, 0, 0], ["C", "2d", "1/3", "2/3", 0.5]], "relaxed_in": "r²SCAN", "starting_structure": "a calculated one from the Open Quantum Materials Database"}, "values": {"resistivity_300K_microohm_cm": 50, "resistivity_by_axis_300K_microohm_cm": {"a": 52, "c": 48}, "resistivity_rise_300K_percent_per_K": 0.38, "resistivity_77K_microohm_cm": 8.4, "resistivity_of_8nm_wire_along_best_of_three_axes_300K_microohm_cm": 59, "current_weighted_mean_free_path_300K_nm": 2.4, "drude_lifetime_300K_fs": 4.9, "electronic_thermal_conductivity_by_wiedemann_franz_300K_W_per_m_K": 15, "plasma_energy_eV": 4.5, "plasma_energy_by_axis_eV": {"a": 4.4, "c": 4.6}, "root_mean_square_fermi_speed_1e6_m_per_s": 0.41, "states_of_both_spins_at_fermi_level_per_eV_per_atom": 0.57, "electron_phonon_coupling_lambda": 0.93, "transport_electron_phonon_coupling": 0.91, "phonon_energy_below_which_half_of_the_transport_coupling_lies_meV": 15, "phonon_energy_below_which_half_of_the_resistivity_at_77K_lies_meV": 13}, "measured": ["Measured on W2C (phase not stated): resistivity 80 μΩ cm.", "Measured on W2C (Fe2N type, P63/mmc): resistivity 81 μΩ cm.", "Measured on W2C (phase not stated): resistivity 80 μΩ cm (approximate).", "Measured on W2C (α): resistivity 80 μΩ cm (298 K).", "Measured on W2C (hexagonal): resistivity 81 μΩ cm.", "Measured on W2C (phase not stated): resistivity 76 μΩ cm."], "ground_state": {"method": "r²SCAN", "program": "dft", "energy_above_hull_meV_per_atom": 127, "magnetic_order": "none"}, "notes_on_the_results": {"notes": ["The values aren't for the structure given, but for the one to which it relaxes again in PBEsol without spin–orbit coupling, where its volume is 1.1% smaller.", "In μΩ cm, the resistivity is 1207 times the transport coupling, λ_tr, over the square of the plasma energy in eV, times 0.91 for how fully 300 K excites the phonons, and times 0.99 for the rest: the current favours the states that scatter least, and the bands change within kT of the Fermi level. The rise with temperature and the value at 77 K are by Ziman's formula, which at 77 K lay 10 to 80% above the full Boltzmann equation in our tests.", "The mean free path is so short that a real crystal's resistivity would begin to saturate, below the value given. The wire is a square one along c, the best of three directions at right angles, whose walls scatter every electron diffusely. Wires in other directions may differ: in our two tests on cubic metals, they gave up to 7% more in NiAl, and about twice as much in ReO₃.", "The mean free path isn't scaled to the converged plasma energy, and its convergence with the mesh for the Fermi surface wasn't checked. With an eighth of the points on the mesh for the Fermi surface, the resistivity comes out 2% higher, and the wire's differs by 3%. The full mesh's density of states is within 3% of the converged one. The phonons' own mesh wasn't refined. At q = (0, 0, 0.5) and q = (0.5, 0, 0.5) in the reciprocal axes of the cell that is given, where a distortion would double the primitive cell, the phonons are merely interpolated, so an instability there could be missed.", "The remaining notes are on the crystal's structure and ground state.", "Another structure of this formula, one from the Materials Project in space group Pbcn, lies 16 meV per atom below the crystal."]}, "run_times": {"this_property": ["PBEsol single point, 2 runs (9 atoms): 6 s (96 k-points) and 10 s (1,100 k-points) on 4 vCPUs (AMD EPYC).", "PBEsol relaxation (9 atoms, 392 k-points, 6 steps): 11 s on 4 vCPUs (AMD EPYC).", "PBEsol+SOC DFPT electron–phonon coupling with its ground state, Boltzmann resistivity and Eliashberg equations (9 atoms, 324 k-points, 12-point q-mesh, 6,144-point fine k- and q-mesh): 3.9 h on 60 vCPUs (Intel Xeon).", "Together these used 235 vCPU-hours."]}}